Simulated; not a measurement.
{"formula": "Y3Mg2Ir2PdZn", "space_group": "Amm2", "property": "Bader charges", "method": {"name": "r²SCAN, with Bader's analysis of the density", "program": "our DFT code", "known_error": "In our tests on over 100 crystals, our DFT code's and VASP's mean charges of an element differed by 0.01 e in the median, and by about 0.3 e at most, in perchlorates, where our DFT code's match a calculation with all the electrons."}, "notes": ["A Bader charge is not an oxidation state: in a salt it's usually smaller, and in an alloy it also counts how the atoms share the space.", "Our own script averages the atoms' charges, and gives any maximum of the density on a bond between two like atoms of a non-metal or metalloid to those atoms.", "Electrons between the atoms, as in an electride, count as an atom's unless the density has a maximum there.", "The values leave out spin–orbit coupling."], "values": {"mean_charges_e": {"Y": 1.65, "Mg": 1.43, "Ir": -2.63, "Pd": -2.38, "Zn": -0.17}, "mean_basin_volumes_Å3": {"Y": 15.6, "Mg": 7.1, "Ir": 34.7, "Pd": 33.5, "Zn": 17.4}}, "structure": {"cell": {"a": 3.953, "b": 12.596, "c": 7.287}, "sites": [["Y", "2a", 0, 0, 0], ["Y", "4d", 0, 0.2029, 0.3594], ["Mg", "4e", 0.5, 0.1221, 0.6949], ["Ir", "4e", 0.5, 0.1672, 0.0699], ["Pd", "2a", 0, 0, 0.5613], ["Zn", "2b", 0.5, 0, 0.3181]], "relaxed_in": "r²SCAN", "starting_structure": "a calculated one from the Open Quantum Materials Database"}, "ground_state": {"method": "r²SCAN", "program": "our DFT code", "energy_above_hull_meV_per_atom": 3, "magnetic_order": "none"}, "run_times": {"this_property": ["Our DFT code, r²SCAN single point with Bader charges (9 atoms, 480 k-points): 45 s on 4 vCPUs (AMD EPYC)."]}}